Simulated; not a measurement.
{"formula": "BaNi3FeO8", "space_group": "C2/m", "property": "infrared spectrum", "method": {"name": "r²SCAN+U (U = 2.4 eV on Ni and 2.5 eV on Fe), from the harmonic vibrations at Γ and the Born charges, with those charges from Berry phases, and with the electronic permittivity in PBEsol+U (U = 3.5 eV on Fe and 6.2 eV on Ni)", "program": "dft", "known_error": "In our tests of r²SCAN on 200 measured infrared and Raman lines of 41 crystals, half of the frequencies were within 1.6% and nine in ten within 7%, soft ones worst, but no intensity was compared with a measurement; none of those tests was on a magnet."}, "notes": ["By symmetry, the optical modes are 7Ag + 5Bg, seen in Raman spectra alone; and 10Au + 14Bu, seen in infrared spectra alone.", "Only a few kinds of bond are examined in naming a mode's motion, so it may also stretch others.", "The lines are at their harmonic, transverse frequencies. Stability away from Γ wasn't calculated. Intensities are areas, averaged over directions and for a mole of the formula as it's written. A relative one has the largest as 100, and is null where symmetry forbids the line. Brackets give the direction of the field that is absorbed. Only the main shares of the kinetic energy are given.", "The remaining notes are on the crystal's structure and ground state.", "In our tests on oxides, the gap in r²SCAN with a U missed measured ones by 0.5 eV on average, and was about as often too wide as too narrow.", "r²SCAN+U can choose the wrong magnetic order, or give one to a crystal that really has none.", "With a U, an order of the d orbitals can distort a crystal far more than it really does."], "caution": "Some of these results are doubtful; see the notes after them.", "values": {"infrared_active_lines": 24, "strongest_line_cm-1": 543, "its_intensity_km_per_mol": 1994, "total_intensity_km_per_mol": 7132, "highest_polar_longitudinal_frequency_cm-1": 654, "lines": [{"frequency_cm-1": 57, "symmetry": "Au (∥ b)", "relative_intensity": 3, "raman_active": false, "kinetic_energy": "Ba 71%, Ni 16%"}, {"frequency_cm-1": 68, "symmetry": "Bu (⊥ b)", "relative_intensity": 2, "raman_active": false, "kinetic_energy": "Ba 71%, Ni 17%"}, {"frequency_cm-1": 147, "symmetry": "Bu (⊥ b)", "relative_intensity": 11, "raman_active": false, "kinetic_energy": "Ba 62%, Ni 23%"}, {"frequency_cm-1": 168, "symmetry": "Bu (⊥ b)", "relative_intensity": 0, "raman_active": false, "kinetic_energy": "Fe 81%"}, {"frequency_cm-1": 223, "symmetry": "Bu (⊥ b)", "relative_intensity": 5, "raman_active": false, "kinetic_energy": "Ni 51%, Fe 36%"}, {"frequency_cm-1": 224, "symmetry": "Au (∥ b)", "relative_intensity": 13, "raman_active": false, "kinetic_energy": "Fe 50%, Ni 31%, O 19%"}, {"frequency_cm-1": 243, "symmetry": "Bu (⊥ b)", "relative_intensity": 6, "raman_active": false, "kinetic_energy": "Ni 58%, Fe 22%, O 20%"}, {"frequency_cm-1": 259, "symmetry": "Au (∥ b)", "relative_intensity": 0, "raman_active": false, "kinetic_energy": "Ni 64%, O 32%"}, {"frequency_cm-1": 259, "symmetry": "Au (∥ b)", "relative_intensity": 0, "raman_active": false, "kinetic_energy": "Ni 65%, O 33%"}, {"frequency_cm-1": 329, "symmetry": "Bu (⊥ b)", "relative_intensity": 25, "raman_active": false, "kinetic_energy": "Ni 58%, O 25%, Fe 16%"}, {"frequency_cm-1": 332, "symmetry": "Ag", "relative_intensity": null, "raman_active": true, "kinetic_energy": "O 100%", "motion": "stretches Ni–O"}, {"frequency_cm-1": 371, "symmetry": "Au (∥ b)", "relative_intensity": 2, "raman_active": false, "kinetic_energy": "Ni 53%, O 27%, Fe 20%"}, {"frequency_cm-1": 389, "symmetry": "Bg", "relative_intensity": null, "raman_active": true, "kinetic_energy": "O 100%", "motion": "stretches Ni–O"}, {"frequency_cm-1": 402, "symmetry": "Bu (⊥ b)", "relative_intensity": 2, "raman_active": false, "kinetic_energy": "Ni 63%, O 33%"}, {"frequency_cm-1": 436, "symmetry": "Ag", "relative_intensity": null, "raman_active": true, "kinetic_energy": "O 100%", "motion": "stretches Fe–O"}, {"frequency_cm-1": 436, "symmetry": "Bu (⊥ b)", "relative_intensity": 0, "raman_active": false, "kinetic_energy": "O 93%", "motion": "stretches Ni–O"}, {"frequency_cm-1": 445, "symmetry": "Bg", "relative_intensity": null, "raman_active": true, "kinetic_energy": "O 100%", "motion": "stretches Fe–O"}, {"frequency_cm-1": 448, "symmetry": "Ag", "relative_intensity": null, "raman_active": true, "kinetic_energy": "O 100%", "motion": "stretches Ni–O"}, {"frequency_cm-1": 475, "symmetry": "Bg", "relative_intensity": null, "raman_active": true, "kinetic_energy": "O 100%", "motion": "stretches Ni–O"}, {"frequency_cm-1": 486, "symmetry": "Bg", "relative_intensity": null, "raman_active": true, "kinetic_energy": "O 100%", "motion": "stretches Ni–O"}, {"frequency_cm-1": 488, "symmetry": "Ag", "relative_intensity": null, "raman_active": true, "kinetic_energy": "O 100%", "motion": "stretches Ni–O"}, {"frequency_cm-1": 511, "symmetry": "Au (∥ b)", "relative_intensity": 8, "raman_active": false, "kinetic_energy": "O 67%, Ni 32%", "motion": "stretches Ni–O"}, {"frequency_cm-1": 520, "symmetry": "Au (∥ b)", "relative_intensity": 85, "raman_active": false, "kinetic_energy": "O 66%, Ni 33%", "motion": "stretches Ni–O"}, {"frequency_cm-1": 529, "symmetry": "Bu (⊥ b)", "relative_intensity": 1, "raman_active": false, "kinetic_energy": "O 96%", "motion": "stretches Fe–O"}, {"frequency_cm-1": 543, "symmetry": "Ag", "relative_intensity": null, "raman_active": true, "kinetic_energy": "O 100%", "motion": "stretches Ni–O"}, {"frequency_cm-1": 543, "symmetry": "Bu (⊥ b)", "relative_intensity": 100, "raman_active": false, "kinetic_energy": "O 65%, Ni 34%", "motion": "stretches Ni–O"}, {"frequency_cm-1": 545, "symmetry": "Au (∥ b)", "relative_intensity": 13, "raman_active": false, "kinetic_energy": "O 74%, Ni 26%", "motion": "stretches Ni–O"}, {"frequency_cm-1": 551, "symmetry": "Au (∥ b)", "relative_intensity": 51, "raman_active": false, "kinetic_energy": "O 86%", "motion": "stretches Fe–O"}, {"frequency_cm-1": 563, "symmetry": "Bg", "relative_intensity": null, "raman_active": true, "kinetic_energy": "O 100%", "motion": "stretches Ni–O"}, {"frequency_cm-1": 564, "symmetry": "Bu (⊥ b)", "relative_intensity": 1, "raman_active": false, "kinetic_energy": "O 84%", "motion": "stretches Ni–O"}, {"frequency_cm-1": 568, "symmetry": "Bu (⊥ b)", "relative_intensity": 7, "raman_active": false, "kinetic_energy": "O 65%, Ni 32%", "motion": "stretches Ni–O"}, {"frequency_cm-1": 568, "symmetry": "Au (∥ b)", "relative_intensity": 6, "raman_active": false, "kinetic_energy": "O 60%, Ni 37%", "motion": "stretches Ni–O"}, {"frequency_cm-1": 578, "symmetry": "Ag", "relative_intensity": null, "raman_active": true, "kinetic_energy": "O 100%", "motion": "stretches Ni–O"}, {"frequency_cm-1": 580, "symmetry": "Bu (⊥ b)", "relative_intensity": 3, "raman_active": false, "kinetic_energy": "O 68%, Ni 31%", "motion": "stretches Ni–O"}, {"frequency_cm-1": 632, "symmetry": "Ag", "relative_intensity": null, "raman_active": true, "kinetic_energy": "O 100%", "motion": "stretches Fe–O"}, {"frequency_cm-1": 636, "symmetry": "Bu (⊥ b)", "relative_intensity": 12, "raman_active": false, "kinetic_energy": "O 62%, Ni 38%", "motion": "stretches Ni–O"}]}, "structure": {"cell": {"a": 10.076, "b": 5.657, "c": 7.162, "beta": 118.02}, "sites": [["Ba", "2a", 0, 0, 0], ["Ni", "2c", 0, 0, 0.5], ["Ni", "4f", 0.25, 0.25, 0.5], ["Fe", "2d", 0, 0.5, 0.5], ["O", "4i", 0.2361, 0, 0.6626], ["O", "4i", 0.272, 0, 0.3433], ["O", "8j", 0.0395, 0.2377, 0.3478]], "relaxed_in": "r²SCAN+U (U = 2.4 eV on Ni and 2.5 eV on Fe)", "starting_structure": "a calculated one, made by putting other elements into a structure from the Materials Project or the Crystallography Open Database and relaxing it with the learned potential PET-OMat"}, "ground_state": {"method": "r²SCAN+U", "program": "dft", "energy_above_hull_meV_per_atom": 59, "magnetic_order": "antiferromagnetic"}, "notes_on_the_results": {"notes": ["HSE06 gave no electronic permittivity. In HSE06 the crystal doesn't keep its magnetic order. So PBEsol stood in for HSE06, with a U of 3.5 eV on Fe and 6.2 eV on Ni. In our tests PBEsol+U's value was 8 to 34% above HSE06's in seven magnets, and 81% in one with a narrow gap, so it doesn't compare well with another crystal's in HSE06.", "The second strongest line, at 520 cm⁻¹, is 85% as strong as the strongest, so a small error could make them change places.", "The Born charges, as means over directions and each element's atoms, are 2.85 for Ba, 2.33 for Ni, 3.66 for Fe and −1.69 for O. A line's dipole needn't follow from the mean Born charges, since their principal values run from 1.76 to 4.80 for Ba, from 0.49 to 4.19 for Ni, from 0.92 to 5.24 for Fe and from −2.86 to −0.58 for O.", "The remaining notes are on the crystal's structure and ground state.", "The crystal's relaxation began in space group R-3m with 13 atoms in the primitive cell, and didn't keep that symmetry."]}, "run_times": {"this_property": ["r²SCAN+U finite-difference Γ-point phonons with their ground state (26 atoms, 72 k-points, spin-polarised): 34 min on 16 vCPUs (Intel Xeon).", "r²SCAN+U single point with Berry-phase polarisation, 24 runs (26 atoms, 7×7×7 k-mesh, spin-polarised): 1.7 to 7.6 min each on 16 vCPUs, summing to 1.8 h.", "HSE06 single point (26 atoms, 24 k-points, spin-polarised): 21 min on 16 vCPUs (Intel Xeon).", "PBEsol+U single point, 2 runs (26 atoms, 30 k-points, spin-polarised): 21 to 27 s each on 4 vCPUs (AMD EPYC).", "PBEsol+U single point (26 atoms, 120 k-points, spin-polarised): 28 s on 16 vCPUs (Intel Xeon).", "PBEsol+U search for the lowest filling of the orbitals (26 atoms, 9 k-points, spin-polarised, light settings): 3.1 min on 4 vCPUs (AMD EPYC).", "PBEsol+U single point with band energies, 3 runs (26 atoms, 120 k-points, spin-polarised): from 16 s (bands at 25 k-points) to 90 s (bands at 146 k-points) on 16 vCPUs, summing to 2.5 min.", "PBEsol+U DFPT permittivity and Born charges with their ground state (26 atoms, 120 k-points, further k-points of its own for the field's response, spin-polarised): 3.7 min on 16 vCPUs (Intel Xeon).", "Together these used 45 vCPU-hours."]}}